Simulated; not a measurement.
{"material": "ZrO2 with Al on 6.25% of the cation sites and compensating vacancies on 1.56% of the O sites, as a (001) film at -3% biaxial strain", "wanted": "its permittivity, stiffness and piezoelectric constants", "series": ["Fluorite oxides with 2 Al on cation sites and 1 anion vacancy, in a cell of 32 formula units, as a (001) film at -3% strain: the host changes", "ZrO2 with 2 Al on cation sites and 1 anion vacancy, in a cell of 32 formula units, as a (001) film: the strain changes", "ZrO2 with 2 X on cation sites and 1 anion vacancy, in a cell of 32 formula units, as a (001) film at -3% strain: the element X changes"], "method": "Plane-wave PAW DFT in our DFT code, at 0 K, in a neutral periodic cell of 32 formula units, Zr30Al2O63, with a smooth cutoff centred at 570 eV (510 in HSE06). Structures were searched with the learned potential PET-MAD, and relaxed on the forces of r²SCAN+rVV10. The cations are in one fixed quasi-random arrangement. Vacancies and guest anions are on the lowest sites that a search of each stress-free phase found. The search for the tetragonal phase leans against forms in which Hf and Zr lose their eighth bond, so such a form can lie lower. The film is a bulk cell with no surfaces, whose plane is held at this strain from the same composition's stress-free polar phase (positive is tensile). It can stretch and shear out of that plane. The other phases are clamped to that plane, each in the lowest of the orientations that fit it best. One that wasn't found may last in an orientation that fits less well. Values in r²SCAN, PBEsol and LDA are each relaxed again in that functional, on its own lattice. Gaps are between the last filled and the first empty level on four k-points that include Γ, after a search for lower electronic states, and HSE06's are on the r²SCAN+rVV10 structures. Optical permittivities and Born charges are by perturbation theory, on k-points that our DFT code refines. The ions' harmonic response, the stiffness and the Berry phases are by finite differences on the k-point (¼, ¼, ¼).", "definitions": "Permittivities are relative and at fixed strain, stiffnesses are at fixed field, and piezoelectric constants are the proper ones. All are those of one domain, with no part from moving walls, hopping defects or a change of phase. Axes 1, 2 and 3 are x, y and z, which lie along or near each cell's a, b and c. In the polar phase a is the long axis, and c points along the polarisation as counted from the fluorite structure. The tetragonal phase has a cell like the fluorite's, and its fourfold axis is that of its largest shift, which is usually a. d33f is along the normal of the film, with the plane across it clamped. A mean is a third of the trace. Stiffnesses are the slopes of the stress in the strained state, and C13 is that of σ3. The effective polar frequency is that at which one vibration with all the Born charges' strength would give the ions' part of the permittivity. The shifts are means along axis 3, for a field or a strain along it, and linearity is tested only there. Coordinations are Hoppe's effective ones.", "known_errors": ["Mean errors of r²SCAN+rVV10 against measurements at room temperature, with marks that were set beforehand: monoclinic and polar fluorites' static permittivity, 17% on 4 values (mark 25%); bulk yttria-stabilised zirconia's static permittivity, 21% on 4 values (mark 20%) and 44% on 1 change with doping, which misses; doped tetragonal and cubic films' static permittivity, 41% on 6 values (mark 25%), which misses; yttria-stabilised zirconia's optical permittivity, 9% on 1 value (mark 10%).", "For HfO2 and its alloys alone, the sizes were off by these amounts: static permittivity −31 to +145% (8 values).", "For ZrO2 and its alloys alone, the sizes were off by these amounts: static permittivity −11 to +27% (6 values); optical permittivity +9% (1 value).", "Laboratories differ by up to about half on these permittivities. Stiffnesses, piezoelectric constants, strained films and uncompensated vacancies weren't checked against measurements.", "Against denser k-meshes, in one or two doped cells, the semilocal permittivities, stiffnesses and e33 moved by 0.2% at most, and the shears' e by under 2%, but the one k-point splits tetragonal HfO2's two equal principal values by up to 6%.", "In 16 polar cells VASP, along our DFT code's patterns of shifts, differed on average by 2.9% in the ions' part of ε33, 3.7% in e33 and 0.6% in C33.", "In 3 doped hafnias, the standard deviation between two or three quasi-random arrangements was 0 to 2% in the monoclinic phase's mean static permittivity, 1 to 5% in the polar one's, 18 to 39% in the tetragonal one's and 7 to 43% in e33.", "In 5 doped zirconias, the standard deviation between two or three quasi-random arrangements was 0 to 1% in the monoclinic phase's mean static permittivity, 1 to 10% in the polar one's, 2 to 7% in the tetragonal one's and 3 to 32% in e33."], "doubts": ["Some of these results are doubtful; see the notes after them."], "phases": {"polar orthorhombic (Pca2₁)": {"mean_static_permittivity": {"r²SCAN+rVV10": 25.3, "r²SCAN": 26.4, "PBEsol": 26.6, "LDA": 25.1}, "static_permittivity_normal_to_the_film": {"r²SCAN+rVV10": 32.1, "r²SCAN": 34.3, "PBEsol": 33.4, "LDA": 31.3}, "static_permittivity_11_22_33": {"r²SCAN+rVV10": [19.9, 23.8, 32.1], "r²SCAN": [20.5, 24.5, 34.3], "PBEsol": [20.9, 25.5, 33.4], "LDA": [19.8, 24.2, 31.3]}, "mean_optical_permittivity": {"r²SCAN+rVV10": 4.97, "r²SCAN": 4.95, "PBEsol": 5.42, "LDA": 5.4}, "e33_C_per_m2": {"r²SCAN+rVV10": -0.28, "r²SCAN": -0.18, "PBEsol": -0.13, "LDA": -0.44}, "e31_C_per_m2": {"r²SCAN+rVV10": -0.16, "r²SCAN": -0.37, "PBEsol": 0.12, "LDA": 0.22}, "e32_C_per_m2": {"r²SCAN+rVV10": -1.88, "r²SCAN": -1.89, "PBEsol": -1.78, "LDA": -1.77}, "e15_C_per_m2": {"r²SCAN+rVV10": 0.07, "r²SCAN": -0.02, "PBEsol": 0.11, "LDA": 0.17}, "e24_C_per_m2": {"r²SCAN+rVV10": 1.07, "r²SCAN": 1.08, "PBEsol": 1.14, "LDA": 1.16}, "d33f_pm_per_V": {"r²SCAN+rVV10": -0.73, "r²SCAN": -0.61, "PBEsol": -0.36, "LDA": -1.04}, "C11_C22_C33_GPa": {"r²SCAN+rVV10": [426, 401, 436], "r²SCAN": [409, 400, 431], "PBEsol": [412, 390, 423], "LDA": [444, 412, 449]}, "C23_C13_C12_GPa": {"r²SCAN+rVV10": [162, 135, 203], "r²SCAN": [160, 125, 195], "PBEsol": [159, 134, 201], "LDA": [169, 152, 218]}, "C44_C55_C66_GPa": {"r²SCAN+rVV10": [74, 79, 124], "r²SCAN": [70, 72, 118], "PBEsol": [70, 74, 119], "LDA": [73, 81, 126]}, "gap_eV": {"r²SCAN+rVV10": 4.07, "r²SCAN": 4.09, "PBEsol": 3.6, "LDA": 3.58, "HSE06": 5.2}, "lattice_constants_A": {"r²SCAN+rVV10": [5.099, 4.892, 5.166], "r²SCAN": [5.118, 4.903, 5.176], "PBEsol": [5.083, 4.882, 5.158], "LDA": [5.034, 4.85, 5.124]}, "what_explains_them_in_r²SCAN+rVV10": {"angles_deg": [90.5, 90.7, 90.0], "volume_per_cation_site_A3": 32.22, "density_g_per_cm3": 6.119, "by_element": {"Al": {"coordination": 5.3, "bond_A": 1.904, "bader_charge_e": 2.6, "mean_born_charge_e": 3.39, "shift_against_O_pm_per_MV_per_cm": 0.92, "shift_against_O_pm_per_percent_of_strain": -1.1}, "Zr": {"coordination": 6.7, "bond_A": 2.12, "bader_charge_e": 2.68, "mean_born_charge_e": 5.33, "shift_against_O_pm_per_MV_per_cm": 1.11, "shift_against_O_pm_per_percent_of_strain": -0.44}, "O": {"coordination": 3.3, "bond_A": 2.102, "bader_charge_e": -1.36, "mean_born_charge_e": -2.65}}, "mean_stress_in_the_plane_GPa": -13.9, "anions'_mean_polar_shift_A": 0.254, "vacancies'_and_guest_anions'_sites": [{"what": "anion vacancy", "bonded_sites": ["Al", "Zr", "Zr"], "nearest_dopant_A": 2.1}], "effective_polar_frequency_per_cm": 307, "ions'_part_of_the_permittivity_33": {"linear": 27.1, "between fields of ±1 MV/cm": 27.2}, "with_the_ions_clamped": {"e33_C_per_m2": 0.63, "C33_GPa": 467}, "ions'_part_of_e33_C_per_m2": {"linear": -0.91, "between strains of ±0.5%": -0.92}}}, "tetragonal (P4₂/nmc)": {"orientation": "It has its fourfold axis along the film's normal.", "mean_static_permittivity": {"r²SCAN+rVV10": 35.4, "r²SCAN": 35.3, "PBEsol": 37.8, "LDA": 32.3}, "static_permittivity_normal_to_the_film": {"r²SCAN+rVV10": 18.5, "r²SCAN": 18.6, "PBEsol": 19.8, "LDA": 20.1}, "static_permittivity's_principal_values": {"r²SCAN+rVV10": [18.4, 37.5, 50.2], "r²SCAN": [18.5, 40.1, 47.2], "PBEsol": [19.8, 39.9, 53.6], "LDA": [20.1, 34.1, 42.8]}, "mean_optical_permittivity": {"r²SCAN+rVV10": 4.96, "r²SCAN": 4.91, "PBEsol": 5.41, "LDA": 5.43}, "gap_eV": {"r²SCAN+rVV10": 4.24, "r²SCAN": 4.23, "PBEsol": 3.8, "LDA": 3.84, "HSE06": 5.35}, "lattice_constants_A": {"r²SCAN+rVV10": [5.099, 4.892, 5.247], "r²SCAN": [5.118, 4.903, 5.279], "PBEsol": [5.083, 4.882, 5.226], "LDA": [5.034, 4.85, 5.157]}, "share_of_Hf_and_Zr_with_eight_bonds_of_those_that_vacancies_allow": {"r²SCAN+rVV10": 0.91, "r²SCAN": 0.72, "PBEsol": 0.91, "LDA": 0.95}, "what_explains_them_in_r²SCAN+rVV10": {"angles_deg": [88.7, 89.4, 90.0], "volume_per_cation_site_A3": 32.72, "density_g_per_cm3": 6.025, "by_element": {"Al": {"coordination": 4.0, "bond_A": 1.803, "bader_charge_e": 2.59, "mean_born_charge_e": 3.25, "shift_against_O_pm_per_MV_per_cm": 0.39}, "Zr": {"coordination": 6.4, "bond_A": 2.128, "bader_charge_e": 2.69, "mean_born_charge_e": 5.36, "shift_against_O_pm_per_MV_per_cm": 0.52}, "O": {"coordination": 3.1, "bond_A": 2.1, "bader_charge_e": -1.36, "mean_born_charge_e": -2.66}}, "mean_stress_in_the_plane_GPa": -7.8, "anions'_mean_tetragonal_shift_along_a_b_c_A": [0.0, 0.04, 0.29], "vacancies'_and_guest_anions'_sites": [{"what": "anion vacancy", "bonded_sites": ["Al", "Zr", "Zr", "Zr"], "nearest_dopant_A": 2.3}], "effective_polar_frequency_per_cm": 248, "ions'_part_of_the_permittivity_33": {"linear": 13.7, "between fields of ±1 MV/cm": 13.7}}}, "monoclinic (P2₁/c)": {"orientation": "It has its long axis (when stress-free) along the film's normal and its twofold axis in the film's plane.", "mean_static_permittivity": {"r²SCAN+rVV10": 18.7, "r²SCAN": 19.1, "PBEsol": 19.5, "LDA": 18.5}, "static_permittivity_normal_to_the_film": {"r²SCAN+rVV10": 15.9, "r²SCAN": 16.2, "PBEsol": 16.5, "LDA": 15.8}, "static_permittivity's_principal_values": {"r²SCAN+rVV10": [15.5, 19.4, 21.2], "r²SCAN": [15.7, 20.0, 21.5], "PBEsol": [16.1, 20.2, 22.1], "LDA": [15.5, 19.0, 21.1]}, "mean_optical_permittivity": {"r²SCAN+rVV10": 4.81, "r²SCAN": 4.77, "PBEsol": 5.23, "LDA": 5.22}, "gap_eV": {"r²SCAN+rVV10": 4.02, "r²SCAN": 4.06, "PBEsol": 3.47, "LDA": 3.45, "HSE06": 5.12}, "lattice_constants_A": {"r²SCAN+rVV10": [5.099, 4.892, 5.416], "r²SCAN": [5.118, 4.903, 5.439], "PBEsol": [5.083, 4.882, 5.411], "LDA": [5.034, 4.85, 5.364]}, "what_explains_them_in_r²SCAN+rVV10": {"angles_deg": [97.3, 90.2, 90.0], "volume_per_cation_site_A3": 33.5, "density_g_per_cm3": 5.884, "by_element": {"Al": {"coordination": 5.3, "bond_A": 1.909, "bader_charge_e": 2.59, "mean_born_charge_e": 3.36, "shift_against_O_pm_per_MV_per_cm": 0.6}, "Zr": {"coordination": 6.4, "bond_A": 2.109, "bader_charge_e": 2.67, "mean_born_charge_e": 5.26, "shift_against_O_pm_per_MV_per_cm": 0.43}, "O": {"coordination": 3.3, "bond_A": 2.095, "bader_charge_e": -1.35, "mean_born_charge_e": -2.61}}, "mean_stress_in_the_plane_GPa": -12.2, "vacancies'_and_guest_anions'_sites": [{"what": "anion vacancy", "bonded_sites": ["Al", "Zr", "Zr"], "nearest_dopant_A": 2.0}], "effective_polar_frequency_per_cm": 366, "ions'_part_of_the_permittivity_33": {"linear": 11.3, "between fields of ±1 MV/cm": 11.3}}}}, "changes": {"from": "ZrO2 with Al on 6.25% of the cation sites and compensating vacancies on 1.56% of the O sites, as a (001) film at 0% biaxial strain", "the polar phase's static permittivity normal to the film": {"r²SCAN+rVV10": -6.0, "r²SCAN": -3.3, "PBEsol": -7.2, "LDA": -4.6, "methods_agree_on_the_sign": "yes"}, "the polar phase's e33, in C/m²": {"r²SCAN+rVV10": 1.06, "r²SCAN": 0.83, "PBEsol": 1.27, "LDA": 1.06, "methods_agree_on_the_sign": "yes"}, "the polar phase's d33 with its plane clamped, in pm/V": {"r²SCAN+rVV10": 3.06, "r²SCAN": 2.1, "PBEsol": 4.2, "LDA": 3.11, "methods_agree_on_the_sign": "yes"}, "the monoclinic phase's static permittivity normal to the film, with its long axis (when stress-free) along the film's normal and its twofold axis in the film's plane": {"r²SCAN+rVV10": -0.4, "r²SCAN": -0.4, "PBEsol": -0.4, "LDA": -0.3, "methods_agree_on_the_sign": "yes"}}, "r²SCAN+rVV10_structure_of_the_polar_phase": {"cell_A": [[10.198, 0.0, 0.0], [0.0, 9.785, 0.0], [-0.118, -0.089, 10.332]], "fractional_positions": {"Al": "0.0016 0.9905 0.9960; 0.7838 0.5068 0.7306", "Zr": "0.9844 0.9928 0.4967; 0.0146 0.7620 0.7500; 0.0110 0.7663 0.2390; 0.9778 0.4900 0.9924; 0.9872 0.4954 0.4983; 0.9975 0.2496 0.7489; 0.0173 0.2561 0.2498; 0.7681 0.9885 0.7587; 0.7528 0.9943 0.2520; 0.7402 0.7522 0.9902; 0.7347 0.7612 0.4993; 0.7677 0.4884 0.2533; 0.7335 0.2652 0.9851; 0.7372 0.2697 0.5157; 0.4910 0.9868 0.0040; 0.4852 0.9924 0.5042; 0.5189 0.7488 0.7503; 0.5162 0.7530 0.2489; 0.4774 0.4864 0.0054; 0.4856 0.4906 0.5076; 0.5103 0.2612 0.7536; 0.5217 0.2602 0.2591; 0.2671 0.9880 0.7552; 0.2670 0.9907 0.2497; 0.2340 0.7602 0.0006; 0.2341 0.7614 0.4987; 0.2577 0.4892 0.7517; 0.2645 0.4888 0.2521; 0.2253 0.2521 0.9999; 0.2349 0.2610 0.5036", "O": "0.8723 0.8517 0.8695; 0.8816 0.8620 0.6201; 0.8637 0.8546 0.3669; 0.8869 0.9052 0.1091; 0.9329 0.5907 0.8113; 0.8150 0.5942 0.5701; 0.9370 0.5914 0.3163; 0.8181 0.5929 0.0808; 0.8471 0.3732 0.8601; 0.8844 0.3718 0.6269; 0.8703 0.3532 0.3762; 0.8787 0.3399 0.1167; 0.9110 0.1074 0.8810; 0.8353 0.1130 0.6104; 0.9255 0.0926 0.3217; 0.6199 0.8883 0.8749; 0.6342 0.9020 0.6255; 0.6162 0.8968 0.3730; 0.6398 0.8783 0.1245; 0.6879 0.6435 0.8127; 0.5620 0.6690 0.5632; 0.6843 0.6580 0.3209; 0.5649 0.6566 0.0641; 0.6002 0.3785 0.8913; 0.6394 0.4084 0.6444; 0.6219 0.3991 0.3845; 0.6299 0.3913 0.1303; 0.6702 0.1501 0.8276; 0.5696 0.1671 0.5756; 0.6842 0.1592 0.3444; 0.6209 0.1289 0.0986; 0.3717 0.8506 0.8778; 0.3821 0.8533 0.6274; 0.3687 0.8537 0.3753; 0.3867 0.8541 0.1248; 0.4319 0.5829 0.8186; 0.3120 0.5878 0.5671; 0.4346 0.5842 0.3197; 0.3083 0.5863 0.0720; 0.3534 0.3525 0.8763; 0.3805 0.3566 0.6281; 0.3722 0.3510 0.3792; 0.3807 0.3459 0.1284; 0.4287 0.0924 0.8332; 0.3202 0.0922 0.5771; 0.4364 0.0889 0.3223; 0.3301 0.0926 0.0732; 0.1137 0.9057 0.8815; 0.1317 0.9019 0.6245; 0.1154 0.8989 0.3728; 0.1377 0.8932 0.1239; 0.1842 0.6664 0.8179; 0.0647 0.6680 0.5666; 0.1818 0.6656 0.3118; 0.0562 0.6666 0.0588; 0.1049 0.3894 0.8722; 0.1286 0.3958 0.6248; 0.1211 0.3980 0.3742; 0.1269 0.3936 0.1216; 0.1704 0.1570 0.8158; 0.0659 0.1633 0.5671; 0.1843 0.1601 0.3239; 0.0667 0.1411 0.0786"}}, "notes_on_the_results": {"doubts": ["The methods disagree widely on the polar phase's e33, in C/m²: from -0.44 to -0.13.", "In r²SCAN the tetragonal cell has distorted with the cell's own period, and only 72% of the Hf and Zr that could have eight bonds keep them. That can halve its permittivity. The other methods are in a less distorted form."]}, "run_times": ["one phase's search with PET-MAD, and its r²SCAN+rVV10 relaxations in our DFT code, 6 runs (95 atoms): 612 to 2,609 s each on 4 vCPUs (AMD EPYC).", "one phase's r²SCAN+rVV10 relaxations in our DFT code as a clamped film, with starts and steps from PET-MAD, 3 runs (95 atoms): 205 to 325 s each on 8 vCPUs (AMD EPYC, Intel Xeon).", "r²SCAN+rVV10 relaxations and responses to fields and strains, for 3 phases, in our DFT code (95 atoms): 8,670 s on 16 vCPUs (Intel Xeon).", "the phases relaxed again in r²SCAN, in our DFT code, with steps from PET-MAD (95 atoms): 290 s on 8 vCPUs (Intel Xeon).", "r²SCAN relaxations and responses to fields and strains, for 3 phases, in our DFT code (95 atoms): 4,205 s on 16 vCPUs (Intel Xeon).", "the phases relaxed again in PBEsol, in our DFT code, with steps from PET-MAD (95 atoms): 266 s on 8 vCPUs (Intel Xeon).", "PBEsol relaxations and responses to fields and strains, for 3 phases, in our DFT code (95 atoms): 1,128 s on 16 vCPUs (Intel Xeon).", "the phases relaxed again in LDA, in our DFT code, with steps from PET-MAD (95 atoms): 288 s on 8 vCPUs (Intel Xeon).", "LDA relaxations and responses to fields and strains, for 3 phases, in our DFT code (95 atoms): 888 s on 16 vCPUs (Intel Xeon).", "HSE06 single points in our DFT code, with a search for lower electronic states (95 atoms): 524 s on 16 vCPUs (AMD EPYC)."]}